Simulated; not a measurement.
{"series": "Sharp joins with Nb(110)", "what_changes": "the other conductor, and with it the match of the lattices", "about": "These values are gathered from the members' own records, and the series may have further members that aren't given here. A pair of members is compared in the methods that have both. The methods disagree on it if two put it in opposite orders, each by more than any stated margin, and it's otherwise too close to tell if one is within that margin. Signs are counted likewise. A percentage is null where the mean size is within the margin. Agreement between methods doesn't show that they're right.", "quantities": [{"quantity": "the specific resistance at 300 K, in fΩ m²", "methods_and_checks": ["Landauer transmission at zero bias between perfect leads, by plane-wave DFT, with every method on one structure. The value is 1/G − (1/G₁ + 1/G₂)/2, where G₁ and G₂ are the ballistic conductances of the two leads alone. This method missed its lab check. On sharp joins of 27 pairs of elemental metals, the main method differed from the resistances measured in cold, mostly sputtered multilayers by a factor of 1.8 on average, with 16 too high, and several off by over threefold. A magnet counted by a quarter of the sum of its two spins' resistances. Without the 4 pairs that mix most in those samples the mean factor was 1.6. Where two pairs' measurements differ by over 75%, it ordered them rightly 83% of the time. Through a layer of h-BN it was many orders of magnitude under the one measurement, whose transferred sheet may not have been in clean contact. We found no usable measurement for a conducting liner, a residue or a compound's join."], "members": [{"member": "Cu(111)", "note": "10:14 cells of Nb:Cu, with their closest rows 9° apart and strains of up to 1.6%. Other forms, in r²SCAN: 0.726 (0.00 J/m² higher).", "r²SCAN": 0.722, "PBEsol": 0.687, "LAK": 0.766}, {"member": "Ir(111)", "note": "5:6 cells of Nb:Ir, with their closest rows 19° apart and strains of up to 0.6%.", "r²SCAN": 0.786, "PBEsol": 0.741, "LAK": 0.837, "PBEsol+SOC": 0.77}, {"member": "Mo(110)", "note": "4:4 cells of Nb:Mo, with their closest rows 0° apart and strains of up to 2.4%.", "r²SCAN": 0.825, "PBEsol": 0.79, "LAK": 0.865}, {"member": "Rh(111)", "note": "9:11 cells of Nb:Rh, with their closest rows 5° apart and strains of up to 0.3%.", "r²SCAN": 0.777, "PBEsol": 0.729, "LAK": 0.832}, {"member": "Ru(0001)", "note": "9:11 cells of Nb:Ru, with their closest rows 5° apart and strains of up to 0.1%.", "r²SCAN": 0.714, "PBEsol": 0.7, "LAK": 0.734}, {"member": "W(110)", "note": "4:4 cells of Nb:W, with their closest rows 0° apart and strains of up to 2.1%.", "r²SCAN": 1.33, "PBEsol": 1.24, "LAK": 1.61, "PBEsol+SOC": 1.39}], "agreement": {"margin": 0.02, "all methods": {"on_each_member's_sign": {"agree": 6, "disagree": 0}, "on_each_pair's_order": {"agree": 13, "disagree": 0, "too_close_to_tell": 2}}, "PBEsol against r²SCAN": {"on_each_member's_sign": {"agree": 6, "disagree": 0}, "on_each_pair's_order": {"agree": 13, "disagree": 0, "too_close_to_tell": 2}, "mean_difference": -0.0445, "mean_absolute_difference_as_percent_of_the_mean_size": 5.2, "mean_absolute_difference_in_changes_between_members_as_percent_of_their_mean_size": 12.6}, "LAK against r²SCAN": {"on_each_member's_sign": {"agree": 6, "disagree": 0}, "on_each_pair's_order": {"agree": 13, "disagree": 0, "too_close_to_tell": 2}, "mean_difference": 0.0817, "mean_absolute_difference_as_percent_of_the_mean_size": 9.5, "mean_absolute_difference_in_changes_between_members_as_percent_of_their_mean_size": 39.8}, "PBEsol+SOC against r²SCAN": {"on_each_member's_sign": {"agree": 2, "disagree": 0}, "on_each_pair's_order": {"agree": 1, "disagree": 0}, "mean_difference": 0.022, "mean_absolute_difference_as_percent_of_the_mean_size": 3.6, "mean_absolute_difference_in_changes_between_members_as_percent_of_their_mean_size": 14.0}}}, {"quantity": "the work of adhesion (the least, where several interfaces were parted), in J/m²", "methods_and_checks": ["Plane-wave DFT, at 0 K, with the other methods as single points. Works of adhesion missed our lab check, on 12 similar pairs, nearly all with Cu. Clean cells at 0 K differed from the measurements, most of which were made hot, by 99% of their size on average (10 too high)."], "members": [{"member": "Cu(111)", "note": "10:14 cells of Nb:Cu, with their closest rows 9° apart and strains of up to 1.6%.", "r²SCAN": 3.29, "PBEsol": 3.45, "RPBE": 2.6}, {"member": "Ir(111)", "note": "5:6 cells of Nb:Ir, with their closest rows 19° apart and strains of up to 0.6%.", "r²SCAN": 5.29, "PBEsol": 5.38, "RPBE": 4.49}, {"member": "Mo(110)", "note": "4:4 cells of Nb:Mo, with their closest rows 0° apart and strains of up to 2.4%.", "r²SCAN": 5.58, "PBEsol": 5.79, "RPBE": 4.89}, {"member": "Rh(111)", "note": "9:11 cells of Nb:Rh, with their closest rows 5° apart and strains of up to 0.3%.", "r²SCAN": 5.14, "PBEsol": 5.33, "RPBE": 4.36}, {"member": "Ru(0001)", "note": "9:11 cells of Nb:Ru, with their closest rows 5° apart and strains of up to 0.1%.", "r²SCAN": 4.89, "PBEsol": 5.08, "RPBE": 4.17}, {"member": "W(110)", "note": "4:4 cells of Nb:W, with their closest rows 0° apart and strains of up to 2.1%.", "r²SCAN": 6.06, "PBEsol": 6.23, "RPBE": 5.33}], "agreement": {"margin": 0.05, "all methods": {"on_each_member's_sign": {"agree": 6, "disagree": 0}, "on_each_pair's_order": {"agree": 14, "disagree": 0, "too_close_to_tell": 1}}, "PBEsol against r²SCAN": {"on_each_member's_sign": {"agree": 6, "disagree": 0}, "on_each_pair's_order": {"agree": 14, "disagree": 0, "too_close_to_tell": 1}, "mean_difference": 0.168, "mean_absolute_difference_as_percent_of_the_mean_size": 3.3, "mean_absolute_difference_in_changes_between_members_as_percent_of_their_mean_size": 4.4}, "RPBE against r²SCAN": {"on_each_member's_sign": {"agree": 6, "disagree": 0}, "on_each_pair's_order": {"agree": 15, "disagree": 0}, "mean_difference": -0.735, "mean_absolute_difference_as_percent_of_the_mean_size": 14.6, "mean_absolute_difference_in_changes_between_members_as_percent_of_their_mean_size": 5.2}}}]}